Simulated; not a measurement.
{"formula": "Sr2CaZn9", "space_group": "R-3m", "property": "relaxed structure and formation energy", "method": {"name": "r²SCAN", "program": "dft", "known_error": "On alloys and other crystals with few anions or none in our tests, it missed measured formation enthalpies by 0.05 eV per atom and volumes by 1.5% on average. Its competing phases and elements may have used any of our builds. Put on one zero, their energies agreed within 0.13 meV per atom in nine of ten, but about one magnetic run in fifty ended in another state."}, "notes": ["A learned potential took the relaxation's first steps, and DFT finished it. No distortion of lower symmetry was looked for, except any that an order of spins or orbitals brings, so the crystal may be unstable against one.", "The hull is built from a list of measured and predicted phases of these elements, in the same method. Most of those were relaxed by a learned potential and then loosely by DFT, which in a few left the potential's cell as it was.", "The states at the Fermi level are averaged over about 0.1 eV.", "A label such as Zn1 counts that element's sites, in the structure's order.", "The formation energy is relative to fcc Sr (ferromagnetic in r²SCAN, unlike the real metal; the moments lower that metal by about 8 meV per Sr atom), fcc Ca and hcp Zn.", "Our list of phases has no other structure of this formula, so none was compared."], "structure": {"cell": {"a": 5.584, "c": 26.195}, "sites": [["Sr", "6c", 0, 0, 0.1423], ["Ca", "3a", 0, 0, 0], ["Zn", "3b", 0, 0, 0.5], ["Zn", "6c", 0, 0, 0.3344], ["Zn", "18h", 0.1655, 0.8345, 0.2545]], "relaxed_in": "r²SCAN", "before_relaxation": {"source": "a calculated one from the Alexandria database", "space_group": "R-3m", "cell": {"a": 5.656, "c": 26.655}, "sites": [["Sr", "6c", 0, 0, 0.1418], ["Ca", "3a", 0, 0, 0], ["Zn", "3b", 0, 0, 0.5], ["Zn", "6c", 0, 0, 0.3347], ["Zn", "18h", 0.1647, 0.8353, 0.2541]]}}, "values": {"formation_energy_eV_per_atom": -0.202, "energy_above_hull_meV_per_atom": 69, "cohesive_energy_eV_per_atom": 1.78, "band_gap_eV": 0.0, "states_at_fermi_level_per_eV_per_atom": 0.43, "unenhanced_sommerfeld_coefficient_mJ_per_K2_per_mol_of_atoms": 1.0, "density_g_per_cm3": 5.66, "volume_Å3_per_atom": 19.65, "magnetic_order": "none", "dimensions_of_bonding": 3, "is_polar": false, "nearest_neighbours_Å": {"Zn–Zn": 2.6, "Ca–Zn": 3.22, "Sr–Zn": 3.25}, "neighbours": {"Sr": "12 Zn (6 at 3.25, 3 at 3.29 and 3 at 3.35 Å), 3 Sr at 3.47 Å and 1 Ca at 3.73 Å", "Ca": "18 Zn (6 at 3.22 and 12 at 3.47 Å) and 2 Sr at 3.73 Å", "Zn1": "6 Zn at 2.82 Å and 6 Sr at 3.29 Å [icosahedron]", "Zn2": "9 Zn (3 at 2.60, 3 at 2.63 and 3 at 3.22 Å) and 3 Ca at 3.22 Å", "Zn3": "7 Zn at 2.60 to 2.82 Å, 3 Sr (2 at 3.25 and 1 at 3.35 Å) and 2 Ca at 3.47 Å [icosahedron]"}, "lowest_mixture_of_other_formulas": [{"formula": "SrZn5", "space_group": "Pnma", "share_of_atoms": 0.5, "formation_energy_eV_per_atom": -0.26, "structure_is_from": "the Materials Project"}, {"formula": "CaZn2", "space_group": "Imma", "share_of_atoms": 0.25, "formation_energy_eV_per_atom": -0.318, "structure_is_from": "the Materials Project"}, {"formula": "SrZn2", "space_group": "Imma", "share_of_atoms": 0.25, "formation_energy_eV_per_atom": -0.246, "structure_is_from": "the Materials Project"}], "energy_above_that_mixture_meV_per_atom": 69}, "notes_on_the_results": {"notes": ["No lower state came from starting with parallel spins."]}, "run_times": {"relaxation_and_ground_state": ["The learned potential PET-MAD, first guess at the structure, which DFT may not use (12 atoms): 16 s on 4 vCPUs (AMD EPYC).", "r²SCAN single point, 5 runs (12 atoms): from 11 s (49 k-points, spin-polarised) to 21 s (196 k-points, spin-polarised, light settings) on 4 vCPUs (AMD EPYC), summing to 82 s.", "r²SCAN relaxation (12 atoms, 196 k-points, 5 steps): 11 s on 16 vCPUs (AMD EPYC).", "r²SCAN single point with band energies (12 atoms, 196 k-points, bands at 98 k-points): 12 s on 16 vCPUs (AMD EPYC).", "Together these used 13 vCPU-minutes."]}}